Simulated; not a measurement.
{"formula": "Na(H3PO4)(HSO4)", "space_group": "P2_1", "property": "Pockels effect", "method": {"name": "r²SCAN perturbation theory for χ⁽²⁾, the Raman tensors and the Born charges, and r²SCAN+rVV10 finite displacements for the vibrations at Γ, in a clamped cell at 0 K and at low optical frequency", "program": "The DFT code, with our own scripts for combining those by Veithen, Gonze and Ghosez's formula", "known_error": "The error of these figures isn't known, since our tests against measurement counted no such run."}, "notes": ["The groups that contain hydrogen are held in one orientation here. In a real crystal such groups often turn or are disordered, which can average their share of the effect away.", "The remaining notes are on the crystal's structure and ground state.", "The gap in r²SCAN+rVV10 is typically 20 to 30% too narrow, by our tests."], "caution": "Some of these results are doubtful; see the notes after them.", "values": {"largest_r_pm_per_V": null, "largest_n3r_pm_per_V": null, "largest_n3r_over_the_permittivity_along_the_field_pm_per_V": null}, "structure": {"cell": {"a": 5.416, "b": 6.71, "c": 8.483, "beta": 96.43}, "sites": [["Na", "2a", 0.0133, 0, 0.4461], ["H", "2a", 0.0884, 0.6398, 0.927], ["H", "2a", 0.1552, 0.5504, 0.2476], ["H", "2a", 0.4325, 0.0427, 0.868], ["H", "2a", 0.4556, 0.516, 0.7761], ["P", "2a", 0.1235, 0.251, 0.8803], ["S", "2a", 0.4588, 0.2676, 0.3613], ["O", "2a", 0.0105, 0.6374, 0.2664], ["O", "2a", 0.0466, 0.7643, 0.9853], ["O", "2a", 0.1799, 0.4596, 0.8286], ["O", "2a", 0.2862, 0.2766, 0.4802], ["O", "2a", 0.2798, 0.7684, 0.5791], ["O", "2a", 0.3622, 0.1361, 0.9429], ["O", "2a", 0.3999, 0.0609, 0.2801], ["O", "2a", 0.3999, 0.4234, 0.2396]], "relaxed_in": "r²SCAN+rVV10", "starting_structure": "a calculated one from the Materials Project"}, "ground_state": {"method": "r²SCAN+rVV10", "program": "dft", "energy_above_hull_meV_per_atom": 0, "magnetic_order": "none"}, "notes_on_the_results": {"notes": ["This run failed a check, so its figures are only in these notes, as calculated, and aren't given as values. Most of the result comes from the ions, and a proton lies in a short hydrogen bond. Harmonic vibrations describe such a bond poorly, since they leave out the proton's zero-point motion and tunnelling.", "The electrons' response keeps r²SCAN's own gap, which is about 6.6 eV on its k-mesh, though a mesh can miss the band edges. The cell is clamped, as above its acoustic resonances, so the part that a piezoelectric strain adds is left out.", "r in pm/V, with its electrons' and its ions' parts in brackets, and x along a, y along b and z normal to both: r₆₁ = +2.34 (+0.40, +1.93), r₁₂ = +2.20 (+0.41, +1.79), r₂₂ = +1.86 (+0.25, +1.61), r₄₃ = +1.00 (+0.11, +0.89), r₅₂ = −0.87 (−0.04, −0.83), r₄₁ = −0.59 (−0.04, −0.54), and the other independent entries are smaller.", "The largest coefficient for any polarisation of the light and direction of the field is 3.37 pm/V, for light polarised at θ = 75° from z and φ = 136° from x, and a field at θ = 76° from z and φ = 137° from x. The clamped permittivity along that field is 5.16.", "Of that coefficient, taken as positive, the electrons give +0.52 pm/V and the ions +2.85.", "The electrons' refractive index n at low frequency is 1.480 for light polarised at θ = 29° from z and φ = 0° from x; 1.525 along b; 1.528 at θ = 61° from z and φ = 180° from x (x lies along a, and z is normal to a and b). A field E changes the refractive index n by −n³rE/2.", "The product n³r reaches 12.0 pm/V, for about the same light and field as r.", "The ratio of n³r to the clamped permittivity along the field reaches 2.32 pm/V, for about the same light and field as r.", "A proton lies in a short hydrogen bond, which harmonic vibrations describe poorly, so the ions' part is rough."]}, "run_times": {"this_property": ["r²SCAN DFPT Raman tensors and χ⁽²⁾ with their ground state (30 atoms, 18 k-points, 48-point k-mesh for the density and further k-points of its own for the field's response): 2.4 min on 16 vCPUs (Intel Xeon).", "r²SCAN+rVV10 finite-difference Γ-point phonons with their ground state (30 atoms, 36 k-points): 6.4 min on 16 vCPUs (AMD EPYC).", "r²SCAN DFPT permittivity and Born charges with their ground state (30 atoms, 36 k-points, further k-points of its own for the field's response): 15 s on 16 vCPUs (AMD EPYC).", "Together these used 2.4 vCPU-hours."]}}